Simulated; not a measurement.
{"material": "Tl(0001) on Sr-ended SrHfO₃(010) (orthorhombic perovskite structure)", "family": "metal films on oxides and halides", "design": {"metal": "Tl(0001)", "substrate": "SrHfO3(010):Sr"}, "interface": "Tl(0001) on Sr-ended SrHfO₃(010) (orthorhombic perovskite structure)", "metal_structure": "hcp", "model": "A clean film on a clean face, at 0 K. It is strained to a common cell with at least six of its atoms to a layer, and never to a smaller one or a multiple of that, even where the two lattices match, so it usually meets the face at many different sites. The work of adhesion is the work to part them, or twice the metal's surface energy if that is less. The contact angle follows from it by the Young–Dupré equation.", "method": "r²SCAN+rVV10 with PAW, in the DFT code. The learned potential PET-MAD searched for the face's reconstruction and the film's placing, and DFT relaxed the lowest that it found, with the ceramic's lower half held and the film's outer layers rigid. There is no dipole correction. The metal's surface energy is for the film's own strain, by r²SCAN+rVV10, with its own PAW datasets and a smooth cutoff centred on 300 eV. The crystal was strained in the plane as the film is, and its planes' spacing was relaxed. A slab of eight such planes, with one cell in the plane and so no room to reconstruct, was relaxed along its normal, and counted from that crystal. Left free, its planes had moved sideways by under 0.5 Å. With no strain that method gives 0.46 J/m², against 0.47 at 450 eV in the DFT code. Each material's crystal and the ceramic's surface energy were calculated once beforehand, and aren't among this design's timed runs. The crystals are from the DFT code, and a surface energy whose method isn't given above is from the DFT code.", "check_against_measurements": {"summary": "The work of adhesion was compared with published wetting, mostly read at second hand (Harding 1970, Ogino 1973, Li 1992, Gladkikh 2015, and others). Nearly all is of liquid drops, whose works were divided by 0.78, the median ratio of the liquids' measured tensions to the calculated surface energies. On 46 pairs, changes were 0.73 J/m² off, against 0.84 for predicting none, but changes of substrate alone were no better than predicting none, and Fe, Co and Ni on silica came out about 1 J/m² too low. So the least change is supported only for a change of metal. A single contact angle, fitted to all pairs, does better, at 0.60. Pairs that reacted in the laboratory were left out, though some are allowed here, such as Ti on MgO. The angle was not scored, and the height and the barrier are unchecked. Three pairs that were found later, on Y₂O₃ and BaTiO₃, were missed by 0.4 to 0.6 J/m², and leave those figures nearly as they are. Only 16 of the listed crystals were compared, so the rest are unchecked, as are films of Sb, Bi and compounds.", "properties": {"work of adhesion": {"bar": "missed, with an error in a change of 0.73 J/m² where at most 0.45 was allowed, and 73% of signs right where 80% were needed", "least_change_taken_as_resolved": "0.8 J/m²"}}, "failed": {"a work of adhesion's change between two substrates": "an error in a change of 0.68 J/m², against a bar of 0.45 and 0.60 for predicting no change"}}, "warnings": ["This face's ending names its highest atoms, or an ionic crystal's highest cation, which needn't make up its whole outer plane."], "caution": "Some of these results are doubtful; see the notes after them.", "work_of_adhesion_J_per_m2": 0.58, "work_to_part_J_per_m2": 0.58, "work_to_part_before_sides_relax_J_per_m2": 0.66, "work_to_part_by_PET_MAD_J_per_m2": 0.39, "given_back_as_sides_relax_J_per_m2": {"film": 0.06, "ceramic": 0.02}, "contact_angle_degrees": 76, "metal_surface_energy_J_per_m2": 0.47, "ceramic_surface_energy_mean_of_both_faces_J_per_m2": 1.52, "first_layer_above_highest_ceramic_atom_angstrom": 2.95, "first_layer_to_nearest_ceramic_atom": {"Tl–Sr": {"least_angstrom": 3.48, "mean_angstrom": 3.57, "film_atoms": 10, "film_atoms_near_the_least": 10, "near_means_within_angstrom": 0.35}, "Tl–O": {"least_angstrom": 2.54, "mean_angstrom": 3.32, "film_atoms": 10, "film_atoms_near_the_least": 4, "near_means_within_angstrom": 0.35}, "Tl–Hf": {"least_angstrom": 4.46, "mean_angstrom": 5.21, "film_atoms": 10, "film_atoms_near_the_least": 4, "near_means_within_angstrom": 0.35}}, "in_the_top_angstrom_of_a_cell_of_the_bare_face": "2 O and 2 Sr", "area_angstrom2": 99.8, "film_principal_strains": [-0.0105, -0.0434], "angle_as_laid_between_film_shortest_in_plane_bond_and_face_shortest_repeat_degrees": 0.0, "k_mesh": [5, 2, 1], "electron_barrier_with_HSE06_edges_eV": 2.68, "ceramic_HSE06_gap_on_its_mesh_eV": 5.88, "barrier_range_over_the_middle_atoms_eV": 0.56, "barrier_definition": "The bulk's HSE06 conduction edge, lined up on the electrostatic potential at the slab's middle atoms, less the slab's r²SCAN+rVV10 Fermi level. The range is the span of those atoms' line-ups. That span is between single sites of a thin, relaxed slab, and isn't the mean's error. In 173 test designs the innermost atoms alone moved the mean by at most about 0.25 eV.", "crystals": ["SrHfO₃ is indexed in Pnma, with a = 5.781 Å, b = 8.139 Å, c = 5.754 Å, as DFT relaxed it. It started from the Materials Project's entry mp-3378, which PET-MAD relaxed first."], "structure_relaxed_by_PET_MAD": {"cell_angstrom": [[0.0, 5.781, 0.0], [-17.261, 0.0, 0.0], [0.0, 0.0, 29.028]], "elements": ["Sr", "Sr", "Sr", "Sr", "Sr", "Sr", "O", "O", "O", "O", "O", "O", "O", "O", "O", "O", "O", "O", "Hf", "Hf", "Hf", "Hf", "Hf", "Hf", "O", "O", "O", "O", "O", "O", "Sr", "Sr", "Sr", "Sr", "Sr", "Sr", "O", "O", "O", "O", "O", "O", "O", "O", "O", "O", "O", "O", "Hf", "Hf", "Hf", "Hf", "Hf", "Hf", "O", "O", "O", "O", "O", "O", "Tl", "Tl", "Tl", "Tl", "Tl", "Tl", "Tl", "Tl", "Tl", "Tl", "Tl", "Tl", "Tl", "Tl", "Tl", "Tl", "Tl", "Tl", "Tl", "Tl", "Tl", "Tl", "Tl", "Tl", "Tl", "Tl", "Tl", "Tl", "Tl", "Tl", "Tl", "Tl", "Tl", "Tl", "Tl", "Tl", "Tl", "Tl", "Tl", "Tl"], "positions_angstrom": [[-11.575, 0.206, 11.746], [-5.804, 0.183, 11.69], [-0.115, 0.161, 11.691], [-8.59, 3.073, 11.686], [-2.814, 3.097, 11.747], [-14.267, 3.05, 11.702], [-6.115, 2.776, 11.832], [-0.359, 2.769, 11.833], [-11.85, 2.721, 11.796], [-8.28, 5.67, 11.832], [-2.528, 5.616, 11.798], [-14.031, 5.656, 11.834], [-9.82, 1.684, 10.038], [-4.083, 1.684, 10.081], [-15.588, 1.677, 10.066], [-10.308, 4.576, 10.076], [-4.568, 4.573, 10.043], [-16.063, 4.568, 10.059], [-8.644, 0.011, 9.814], [-2.888, 0.009, 9.826], [-14.394, 0.007, 9.817], [-11.503, 2.899, 9.823], [-5.747, 2.9, 9.816], [-17.256, 2.898, 9.816], [-6.956, 1.205, 9.544], [-1.205, 1.208, 9.54], [-12.719, 1.204, 9.534], [-7.432, 4.098, 9.546], [-1.668, 4.097, 9.535], [-13.184, 4.098, 9.544], [-8.598, 2.738, 7.725], [-2.844, 2.738, 7.725], [-14.352, 2.738, 7.725], [-5.786, 5.629, 7.725], [-0.032, 5.629, 7.725], [-11.54, 5.629, 7.725], [-9.036, 0.087, 7.725], [-3.282, 0.087, 7.725], [-14.79, 0.087, 7.725], [-11.102, 2.977, 7.725], [-5.348, 2.977, 7.725], [-16.856, 2.977, 7.725], [-7.269, 4.258, 6.043], [-1.515, 4.258, 6.043], [-13.023, 4.258, 6.043], [-7.115, 1.368, 6.042], [-1.362, 1.368, 6.042], [-12.869, 1.368, 6.042], [-11.451, 2.867, 5.801], [-5.697, 2.867, 5.801], [-17.205, 2.867, 5.801], [-8.687, 5.758, 5.801], [-2.933, 5.758, 5.801], [-14.44, 5.758, 5.801], [-10.18, 4.439, 5.5], [-4.426, 4.439, 5.5], [-15.933, 4.439, 5.5], [-9.958, 1.549, 5.503], [-4.205, 1.549, 5.503], [-15.712, 1.549, 5.503], [-6.218, 8.699, 14.423], [-4.673, 5.823, 15.19], [-9.857, 8.712, 15.141], [-8.241, 5.806, 14.421], [-13.319, 8.705, 15.226], [-11.543, 5.828, 15.309], [-16.935, 8.697, 14.318], [-14.773, 5.812, 14.307], [-20.197, 8.712, 15.308], [-18.493, 5.808, 15.144], [-6.42, 4.885, 17.848], [-4.693, 7.827, 17.959], [-9.782, 4.933, 17.951], [-8.057, 7.776, 17.791], [-13.324, 4.938, 17.952], [-11.544, 7.845, 18.005], [-16.681, 4.857, 17.783], [-15.066, 7.746, 17.856], [-20.177, 4.95, 18.003], [-18.416, 7.817, 17.941], [-6.37, 8.581, 20.77], [-4.644, 5.691, 20.77], [-9.822, 8.581, 20.77], [-8.096, 5.691, 20.77], [-13.274, 8.581, 20.77], [-11.548, 5.691, 20.77], [-16.726, 8.581, 20.77], [-15.0, 5.691, 20.77], [-20.179, 8.581, 20.77], [-18.452, 5.691, 20.77], [-6.37, 4.727, 23.528], [-4.644, 7.618, 23.528], [-9.822, 4.727, 23.528], [-8.096, 7.618, 23.528], [-13.274, 4.727, 23.528], [-11.548, 7.618, 23.528], [-16.726, 4.727, 23.528], [-15.0, 7.618, 23.528], [-20.179, 4.727, 23.528], [-18.452, 7.618, 23.528]]}, "structure_relaxed_by_DFT": {"cell_angstrom": [[0.0, 5.781, 0.0], [-17.261, 0.0, 0.0], [0.0, 0.0, 29.028]], "elements": ["Sr", "Sr", "Sr", "Sr", "Sr", "Sr", "O", "O", "O", "O", "O", "O", "O", "O", "O", "O", "O", "O", "Hf", "Hf", "Hf", "Hf", "Hf", "Hf", "O", "O", "O", "O", "O", "O", "Sr", "Sr", "Sr", "Sr", "Sr", "Sr", "O", "O", "O", "O", "O", "O", "O", "O", "O", "O", "O", "O", "Hf", "Hf", "Hf", "Hf", "Hf", "Hf", "O", "O", "O", "O", "O", "O", "Tl", "Tl", "Tl", "Tl", "Tl", "Tl", "Tl", "Tl", "Tl", "Tl", "Tl", "Tl", "Tl", "Tl", "Tl", "Tl", "Tl", "Tl", "Tl", "Tl", "Tl", "Tl", "Tl", "Tl", "Tl", "Tl", "Tl", "Tl", "Tl", "Tl", "Tl", "Tl", "Tl", "Tl", "Tl", "Tl", "Tl", "Tl", "Tl", "Tl"], "positions_angstrom": [[-11.574, 0.214, 11.72], [-5.796, 0.192, 11.67], [-0.112, 0.169, 11.662], [-8.591, 3.081, 11.666], [-2.812, 3.106, 11.72], [-14.269, 3.058, 11.668], [-6.112, 2.786, 11.819], [-0.358, 2.781, 11.818], [-11.846, 2.743, 11.79], [-8.275, 5.679, 11.819], [-2.534, 5.635, 11.791], [-14.028, 5.67, 11.819], [-9.823, 1.689, 10.028], [-4.085, 1.692, 10.065], [-15.593, 1.679, 10.053], [-10.3, 4.582, 10.064], [-4.561, 4.58, 10.032], [-16.053, 4.57, 10.05], [-8.64, 0.019, 9.804], [-2.886, 0.019, 9.818], [-14.392, 0.015, 9.804], [-11.499, 2.909, 9.817], [-5.744, 2.909, 9.805], [-17.253, 2.906, 9.804], [-6.962, 1.222, 9.54], [-1.212, 1.226, 9.534], [-12.729, 1.225, 9.53], [-7.423, 4.112, 9.54], [-1.655, 4.116, 9.529], [-13.173, 4.116, 9.535], [-8.598, 2.738, 7.725], [-2.844, 2.738, 7.725], [-14.352, 2.738, 7.725], [-5.786, 5.629, 7.725], [-0.032, 5.629, 7.725], [-11.54, 5.629, 7.725], [-9.036, 0.087, 7.725], [-3.282, 0.087, 7.725], [-14.79, 0.087, 7.725], [-11.102, 2.977, 7.725], [-5.348, 2.977, 7.725], [-16.856, 2.977, 7.725], [-7.269, 4.258, 6.043], [-1.515, 4.258, 6.043], [-13.023, 4.258, 6.043], [-7.115, 1.368, 6.042], [-1.362, 1.368, 6.042], [-12.869, 1.368, 6.042], [-11.451, 2.867, 5.801], [-5.697, 2.867, 5.801], [-17.205, 2.867, 5.801], [-8.687, 5.758, 5.801], [-2.933, 5.758, 5.801], [-14.44, 5.758, 5.801], [-10.18, 4.439, 5.5], [-4.426, 4.439, 5.5], [-15.933, 4.439, 5.5], [-9.958, 1.549, 5.503], [-4.205, 1.549, 5.503], [-15.712, 1.549, 5.503], [-6.226, 8.674, 14.383], [-4.629, 5.772, 15.026], [-9.863, 8.666, 14.984], [-8.218, 5.785, 14.378], [-13.24, 8.658, 15.028], [-11.542, 5.765, 15.193], [-16.909, 8.674, 14.258], [-14.786, 5.784, 14.251], [-20.181, 8.65, 15.191], [-18.521, 5.765, 14.972], [-6.424, 4.808, 17.578], [-4.716, 7.745, 17.725], [-9.748, 4.848, 17.718], [-8.047, 7.7, 17.551], [-13.353, 4.848, 17.723], [-11.54, 7.771, 17.772], [-16.672, 4.783, 17.529], [-15.063, 7.673, 17.561], [-20.174, 4.879, 17.77], [-18.374, 7.728, 17.713], [-6.371, 8.601, 20.422], [-4.645, 5.711, 20.422], [-9.824, 8.601, 20.422], [-8.097, 5.711, 20.422], [-13.276, 8.601, 20.422], [-11.55, 5.711, 20.422], [-16.728, 8.601, 20.422], [-15.002, 5.711, 20.422], [-20.18, 8.601, 20.422], [-18.454, 5.711, 20.422], [-6.371, 4.747, 23.18], [-4.645, 7.638, 23.18], [-9.823, 4.747, 23.18], [-8.097, 7.638, 23.18], [-13.276, 4.747, 23.18], [-11.55, 7.638, 23.18], [-16.728, 4.747, 23.18], [-15.002, 7.638, 23.18], [-20.18, 4.747, 23.18], [-18.454, 7.638, 23.18]]}, "notes_on_the_results": {"warnings": ["To fit the cell, the film's area is reduced by over 5%. The metal's surface energy is that strained film's. The comparison with measurements used unstrained ones, so it doesn't test this one.", "The work to part, the contact angle and any cap on the work of adhesion are the strained film's too. A thick film or a drop would shed the strain, and its values would need a less strained cell."]}, "run_times": ["search of a film's placings with PET-MAD (100 atoms): 73 s on 16 vCPUs (AMD EPYC).", "r²SCAN+rVV10 relaxation of a slab, 5 runs (40 to 100 atoms): 76 to 693 s each on 16 vCPUs (AMD EPYC, Intel Xeon).", "r²SCAN+rVV10 relaxation of a joined cell (100 atoms): 469 s on 16 vCPUs (Intel Xeon).", "r²SCAN+rVV10 relaxation of a bare slab, 2 runs (60 atoms): 111 to 279 s each on 16 vCPUs (AMD EPYC, Intel Xeon).", "r²SCAN+rVV10 relaxation of a bare film in the DFT code, 2 runs (40 atoms): 92 to 185 s each on 16 vCPUs (AMD EPYC).", "r²SCAN+rVV10 single point of a crystal (20 atoms): 10 s on 16 vCPUs (AMD EPYC).", "HSE06 single point of a crystal (20 atoms): 48 s on 16 vCPUs (Intel Xeon).", "r²SCAN+rVV10 single point of a joined cell (100 atoms): 89 s on 16 vCPUs (AMD EPYC).", "r²SCAN+rVV10 relaxation of a metal's crystal and slab, 4 runs (2 to 8 atoms): 9 to 38 s each on 16 vCPUs (AMD EPYC, Intel Xeon)."]}